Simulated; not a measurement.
{"formula": "ZrPt", "space_group": "Cmcm", "property": "relaxed structure and ground state", "method": {"name": "PBE", "program": "VASP 6.6.1", "in_general": "The crystal is relaxed with density functional theory in VASP, a plane-wave PAW code, using PBE, a GGA functional, with spin. DFT starts from a learned potential's guess (PET-MAD or PET-OMat) where that lies near the starting structure, and from the starting structure too where the guess goes far. A few collinear magnetic orders are tried wherever a moment survives, and the relaxation keeps the starting symmetry unless such an order lowers it. All this is at 0 K, for perfectly ordered crystals, without zero-point energy, spin–orbit coupling, a Hubbard U or long-range dispersion forces. VASP gives the energies, forces and stresses, and our own optimiser moves the atoms and the cell, with the stress corrected for the finite cutoff."}, "values": {"volume_Å3_per_atom": 19.36, "density_g_per_cm3": 12.28, "formation_energy_eV_per_atom": -1.106, "band_gap_eV": 0.0, "magnetic_order": "none"}, "structure": {"cell": {"a": 3.451, "b": 10.413, "c": 4.312}, "sites": [["Zr", "4c", 0, 0.1416, 0.25], ["Pt", "4c", 0, 0.408, 0.25]], "relaxed_in": "PBE", "starting_structure": "a calculated one from the Materials Project", "before_relaxation": {"space_group": "Cmcm", "cell": {"a": 3.433, "b": 10.407, "c": 4.282}, "sites": [["Zr", "4c", 0, 0.1413, 0.25], ["Pt", "4c", 0, 0.4077, 0.25]]}}, "notes_on_the_results": {"notes": ["Relaxed ZrPt: space group Cmcm, 4 atoms in the primitive cell, 19.36 Å³ per atom, 12.28 g/cm³", "Neighbours: Zr has 7 Pt (1 at 2.77, 4 at 2.81 and 2 at 2.98 Å) and 8 Zr (2 at 3.45, 4 at 3.57 and 2 at 3.65 Å). Pt has 7 Zr (1 at 2.77, 4 at 2.81 and 2 at 2.98 Å) and 2 Pt at 2.88 Å.", "Formation energy: −1.106 eV per atom, from hcp Zr (space group P6_3/mmc) and fcc Pt (space group Fm-3m).", "Magnetism: no moments. No lower state came from starting with parallel spins.", "Band gap (PBE): none, so it is a metal. The density of states at the Fermi level, averaged over about 0.1 eV, is 0.41 per eV per atom."]}, "run_times": {"this_calculation": ["VASP, PBE single point, 3 runs (4 atoms, light settings): from 17 s (270 k-points) to 23 s (270 k-points, spin-polarised) on 16 vCPUs, summing to 59 s.", "The learned potential PET-OMat, finite-difference Hessian to precondition DFT's relaxation, 2 runs (4 atoms): 10 to 12 s each on 4 vCPUs (AMD EPYC).", "VASP, PBE relaxation, 2 runs (4 atoms): 70 s (240 k-points, 4 steps) and 88 s (1,440 k-points, 2 steps) on 16 vCPUs (Intel Xeon).", "VASP, PBE single point with band energies (4 atoms, 576 k-points, bands at 244 k-points): 44 s on 16 vCPUs (Intel Xeon).", "Together these used 71 vCPU-minutes."]}}